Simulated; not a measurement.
{"formula": "MoTe2O7", "space_group": "P2_1/c", "property": "Bader charges", "method": {"name": "r²SCAN, with Bader's analysis of the density", "program": "our DFT code", "known_error": "In our tests on over 100 crystals, our DFT code's and VASP's mean charges of an element differed by 0.01 e in the median, and by about 0.3 e at most, in perchlorates, where our DFT code's match a calculation with all the electrons."}, "notes": ["Sites are numbered by element in the order of the structure's list, and are given only where an element's atoms differ by 0.05 e or more.", "A Bader charge is not an oxidation state: in a salt it's usually smaller, and in an alloy it also counts how the atoms share the space.", "Our own script averages the atoms' charges, and gives any maximum of the density on a bond between two like atoms of a non-metal or metalloid to those atoms.", "The values leave out spin–orbit coupling.", "The remaining notes are on the crystal's structure and ground state.", "In a wide-gap oxide of Ti, V, Nb, Ta, Mo or W, the gap in r²SCAN is typically 0 to 15% below the measured edge of absorption, by our tests."], "structure": {"cell": {"a": 4.32, "b": 8.768, "c": 15.916, "beta": 95.76}, "sites": [["Mo", "4e", 0.1236, 0.1348, 0.0679], ["Te", "4e", 0.1597, 0.5379, 0.7747], ["Te", "4e", 0.3007, 0.7008, 0.1096], ["O", "4e", 0.0302, 0.6053, 0.55], ["O", "4e", 0.0333, 0.1742, 0.5635], ["O", "4e", 0.0604, 0.1016, 0.1845], ["O", "4e", 0.0939, 0.1461, 0.356], ["O", "4e", 0.4212, 0.6579, 0.6945], ["O", "4e", 0.4267, 0.5256, 0.1898], ["O", "4e", 0.4808, 0.6267, 0.4322]], "relaxed_in": "r²SCAN", "starting_structure": "a measured one from the Crystallography Open Database"}, "values": {"mean_charges_e": {"Mo": 2.78, "Te": 2.5, "O": -1.11}, "charges_of_unlike_sites_e": {"O1": -1.17, "O2": -0.9, "O3": -1.16, "O4": -1.22, "O5": -1.21, "O6": -1.21, "O7": -0.91}, "mean_basin_volumes_Å3": {"Mo": 9.5, "Te": 17.5, "O": 14.8}}, "ground_state": {"method": "r²SCAN", "program": "our DFT code", "energy_above_hull_meV_per_atom": 0, "magnetic_order": "none"}, "run_times": {"this_property": ["Our DFT code, r²SCAN single point with Bader charges (40 atoms, 72 k-points): 43 s on 16 vCPUs (AMD EPYC)."]}}